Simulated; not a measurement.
{"formula": "Ca3Fe2O5Br2", "space_group": "I4/mmm", "property": "orbital make-up of the electronic states", "method": {"name": "r²SCAN+U+rVV10 (U = 2.5 eV on Fe), with Löwdin's projections of the states", "program": "our DFT code", "known_error": "In our tests on eleven compounds of Cr to Ni, VASP's U, which acts on other orbitals than our DFT code's, gave the d states 1 to 9 points more of the valence edge, in one made the lowest empty state another band's, and moved the d states' centre up by up to 0.4 eV and the anion's p down by up to 0.6 in the five where those were compared, while another choice of orbitals often changes a share by 10 to 60% of itself."}, "notes": ["Our DFT code projects the states on free atoms' orbitals, made orthogonal by Löwdin's method, and our own script averages over energy, so counts and shares are approximate.", "A shell's centre is the mean energy of the middle 80% of its filled states, over all its element's atoms, and its marks are the means around their 10% and 90% points. Its count includes its share of the bonds, so a formally empty shell has one too.", "What a shell has below the lowest energy that is counted, as in the 2s bands of N, O and F, is left out, so its count can be short.", "Energies are from the valence-band top, and states are counted down to −12 eV. A shell may have gaps between its marks, so its centre is a mean and needn't be a level. Weight in a distant band can pull a mark far out, and the centre too.", "The U lowers the filled states of the shell that it acts on and raises the empty ones, so these figures depend on its size.", "The shares of the highest filled and the lowest empty state are means over any states that are degenerate with them. Those within 0.3 eV can differ, since a flatter band nearby can outweigh that state.", "The rest of the states lies in shells that aren't named, such as most elements' outer s, or in no orbital, as between the atoms. Most metals' empty p shells aren't projected on, so their neighbours' counts and shares take in part of that weight.", "The empty d shell of Ca is projected on for the shares, and not for the counts.", "The d shell of Ca is wide enough to take in part of the neighbours' states, so its weight in the filled states can be too high.", "These states are calculated without spin–orbit coupling, which would split Br 4p.", "The remaining notes are on the crystal's structure and ground state.", "In our tests on oxides, the gap in r²SCAN with a U missed measured ones by 0.5 eV on average, and was about as often too wide as too narrow.", "r²SCAN+U+rVV10 can choose the wrong magnetic order, or give one to a crystal that really has none."], "values": {"filled_shells": {"Fe 3d": {"electrons_per_atom": 5.7, "centre_eV": -5.48, "lower_mark_eV": -6.8, "upper_mark_eV": -1.5}, "O 2p": {"electrons_per_atom": 5.3, "centre_eV": -2.81, "lower_mark_eV": -5.7, "upper_mark_eV": -1.1}, "Br 4p": {"electrons_per_atom": 5.7, "centre_eV": -2.24, "lower_mark_eV": -3.6, "upper_mark_eV": -1.2}}, "shares_within_0.3_eV_of_the_valence_band_top_percent": {"O 2p": 67, "Fe 3d": 27, "Br 4p": 2, "Ca 3d": 1, "the rest": 4}, "shares_within_0.3_eV_of_the_conduction_band_bottom_percent": {"Fe 3d": 85, "O 2p": 10, "Ca 3d": 2, "the rest": 2}, "shares_of_the_highest_filled_state_percent": {"O 2p": 70, "Fe 3d": 25, "Br 4p": 1, "the rest": 3}, "shares_of_the_lowest_empty_state_percent": {"Fe 3d": 87, "O 2p": 8, "Ca 3d": 2, "the rest": 3}}, "structure": {"cell": {"a": 3.867, "c": 24.987}, "sites": [["Ca", "2a", 0, 0, 0], ["Ca", "4e", 0, 0, 0.1412], ["Fe", "4e", 0, 0, 0.4248], ["O", "2b", 0, 0, 0.5], ["O", "8g", 0, 0.5, 0.0849], ["Br", "4e", 0, 0, 0.3037]], "relaxed_in": "r²SCAN+U+rVV10 (U = 2.5 eV on Fe)", "starting_structure": "a calculated one from the Materials Project"}, "ground_state": {"method": "r²SCAN+U+rVV10", "program": "our DFT code", "energy_above_hull_meV_per_atom": 8, "magnetic_order": "antiferromagnetic"}, "run_times": {"this_property": ["Our DFT code, r²SCAN+U+rVV10 single point with density of states, 2 runs (24 atoms, 5×5×5 k-mesh, 1,210-point k-mesh for the density of states, spin-polarised): 4.8 to 5.5 min each on 16 vCPUs (Intel Xeon).", "Of these, the runs added for the analysis of the shells (methods run: r²SCAN+U+rVV10) used 88 vCPU-minutes.", "Of these, the runs added for the analysis of the band edges (methods run: r²SCAN+U+rVV10) used 78 vCPU-minutes.", "A calculation may also rest on runs that weren't added for it."]}}